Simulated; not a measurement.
{"formula": "RbAg3SeS", "space_group": "C2/m", "property": "Bader charges", "method": {"name": "r²SCAN, with Bader's analysis of the density", "program": "our DFT code", "known_error": "In our tests on over 100 crystals, our DFT code's and VASP's mean charges of an element differed by 0.01 e in the median, and by about 0.3 e at most, in perchlorates, where our DFT code's match a calculation with all the electrons."}, "notes": ["A Bader charge is not an oxidation state: in a salt it's usually smaller, and in an alloy it also counts how the atoms share the space.", "Our own script averages the atoms' charges, and gives any maximum of the density on a bond between two like atoms of a non-metal or metalloid to those atoms.", "The remaining notes are on the crystal's structure and ground state.", "r²SCAN puts Cu's and Ag's filled d levels too high, so such a compound's gap is typically 0.6 to 1.1 eV too narrow, and can close."], "values": {"mean_charges_e": {"Rb": 0.82, "Ag": 0.27, "Se": -0.75, "S": -0.88}, "mean_basin_volumes_Å3": {"Rb": 28.2, "Ag": 19.4, "Se": 31.6, "S": 26.5}}, "structure": {"cell": {"a": 16.489, "b": 4.31, "c": 8.896, "beta": 113.82}, "sites": [["Rb", "4i", 0.128, 0, 0.0443], ["Ag", "4i", 0.0558, 0, 0.4004], ["Ag", "4i", 0.3132, 0, 0.5614], ["Ag", "4i", 0.4102, 0, 0.3493], ["Se", "4i", 0.1998, 0, 0.7014], ["S", "4i", 0.4783, 0, 0.7748]], "relaxed_in": "r²SCAN", "starting_structure": "a calculated one, made by putting other elements into a structure from the Materials Project or the Crystallography Open Database and relaxing it with the learned potential PET-OMat"}, "ground_state": {"method": "r²SCAN", "program": "our DFT code", "energy_above_hull_meV_per_atom": 0, "magnetic_order": "none"}, "run_times": {"this_property": ["Our DFT code, r²SCAN single point with Bader charges (12 atoms, 144 k-points): 68 s on 4 vCPUs (Intel Xeon)."]}}